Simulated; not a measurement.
{"formula": "GaAs", "space_group": "F-43m", "property": "the elastic constants, and the bulk, shear and Young's moduli", "method": {"name": "small strains, starting from the crystal as relaxed in PBEsol", "program": "our DFT code", "run_in": "PBEsol", "as_run": ["Our DFT code strained the relaxed crystal, in PBEsol."], "in_general": "The cell is strained slightly along each independent direction, its atoms are relaxed, and the elastic constants are read from the stresses, in the ground state's own method and magnetic order. The moduli are Hill's means for a dense polycrystal at 0 K. They say how a perfect crystal gives at first, and nothing of when it yields or breaks. Our DFT code, VASP or ABINIT gives the forces and stresses, and our own scripts fit the constants to them. Outside our DFT code they also relax the atoms, and they correct VASP's stress for its cutoff."}, "notes": ["Our DFT code strained the relaxed crystal, in PBEsol."], "structure": {"cell": {"a": 5.658}, "sites": [["Ga", "4a", 0, 0, 0], ["As", "4c", 0.25, 0.25, 0.25]], "relaxed_in": "PBEsol", "starting_structure": "a measured one from the Crystallography Open Database"}, "values": {"bulk_modulus_in_GPa": 69, "shear_modulus_in_GPa": 43, "Young's_modulus_in_GPa": 107}, "notes_on_the_results": {"notes": ["Elastic constants in GPa (atoms relaxed under strains of about 1%): C₁₁ = 109, C₁₂ = 49.3, C₄₄ = 55.0.", "A polycrystal, by Hill's mean: bulk modulus 69.3 GPa, shear modulus 43.2 GPa, Young's modulus 107 GPa, Poisson's ratio 0.24."]}, "run_times": {"this_calculation": ["Our DFT code, PBEsol relaxation in a fixed cell for the elastic constants, 2 runs (2 atoms, 20×20×20 k-mesh, 3 steps): 13 to 34 s each on 16 vCPUs (Intel Xeon)."]}}